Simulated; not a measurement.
{"formula": "TaNi4Pt", "space_group": "F-43m", "property": "magnetocrystalline anisotropy and orbital moments", "method": {"name": "r²SCAN with spin–orbit coupling, by second variation with a local stand-in for r²SCAN's exchange–correlation kernel in the spins' response", "program": "dft", "known_error": "We haven't tested its orbital moments against measurements."}, "notes": ["Orbital moments are means over a site's atoms, within atomic spheres, in second variation, and positive where parallel to the atom's spin.", "The finest k-mesh has 512 points, with 52 empty bands and a smearing of 0.1 eV."], "caution": "The crystal's structure or ground state is in some doubt; see the notes after the results.", "values": {"anisotropy_constant_MJ_per_m3": null, "spin_magnetisation_T": 0.15, "orbital_moments_μB": {"spins along a": {"Ni": 0.012, "Pt": 0.013}}}, "structure": {"cell": {"a": 6.621}, "sites": [["Ta", "4a", 0, 0, 0], ["Ni", "16e", 0.6248, 0.6248, 0.6248], ["Pt", "4c", 0.25, 0.25, 0.25]], "relaxed_in": "r²SCAN", "starting_structure": "a calculated one from the Alexandria database"}, "ground_state": {"method": "r²SCAN", "program": "dft", "energy_above_hull_meV_per_atom": 0, "magnetic_order": "ferromagnetic", "kind_of_order_is_decided_in_this_method": false}, "notes_on_the_results": {"notes": ["Spin–orbit coupling is added to the collinear state by second variation. In r²SCAN the spin moments within atomic spheres are Ta −0.06, Ni 0.27 μB.", "The crystal and its order are cubic, so to second order in the coupling no direction is favoured. The fourth-order constant that is left isn't calculated. In a metal it is usually some hundredths of a MJ/m³, but can be much more where an atom has a large orbital moment.", "The remaining notes are on the crystal's structure and ground state.", "The magnetic order is undecided, since the lowest states are too close to rank with confidence. DFT often gives a metal weak moments that the real one lacks, so this one's may not be real."]}, "run_times": {"this_property": ["r²SCAN single point with force-theorem magnetic anisotropy (6 atoms, 8×8×8 k-mesh, spin-polarised): 43 s on 4 vCPUs (AMD EPYC)."]}}